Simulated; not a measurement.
{"formula": "MgZn6Ga6", "space_group": "P6/mmm", "property": "optical response and colour of a metal", "method": {"name": "r²SCAN", "program": "dft", "known_error": "In our tests on 21 metals, its reflectance near 633 nm missed the measured one by 4 percentage points in the median, but by 19 to 28 in copper, TiN and AuAl₂, and in an earlier test by 38 in VN."}, "notes": ["The spectrum is that of independent particles, without local fields or spin–orbit coupling. The free electrons' damping isn't calculated, but taken as 0.1 eV. The transitions between bands are smeared by 0.1 eV, and their lifetimes, which would smooth peaks and dips, are left out.", "A reflectance is a flat surface's at normal incidence, and the colour is that of its mirror reflection in daylight. They and ε are means over polarisations. The film is free-standing and has that mean ε, and the sunlight is AM1.5G. The sphere is far smaller than the wavelength, and a value for a range is a mean over photon energy.", "The lowest plasmon is taken as the first energy at which ε₁ rises through zero with an ε₂ under 2, or under 5 if that zero is sharp. The strongest peak of energy loss can lie far higher. Over 8 eV ε₁ often grazes zero, so the plasmon can be many eV wide, and another zero could have counted. Its energy hasn't been tested against measurement."], "structure": {"cell": {"a": 5.157, "c": 9.354}, "sites": [["Mg", "1a", 0, 0, 0], ["Zn", "6i", 0.5, 0, 0.2464], ["Ga", "2c", "1/3", "2/3", 0], ["Ga", "2d", "1/3", "2/3", 0.5], ["Ga", "2e", 0, 0, 0.3589]], "relaxed_in": "r²SCAN", "starting_structure": "a calculated one from the Alexandria database"}, "values": {"unscreened_plasma_energy_of_free_electrons_eV": 7.14, "least_unscreened_plasma_energy_over_polarisations_eV": 7.0, "polarisation_of_plasmon_and_onset": "none, as they are those of the mean ε", "lowest_plasmon_eV": 13.35, "interband_onset_eV": null, "reflectance_percent": {"450 nm": 87, "550 nm": 86, "633 nm": 86, "650 nm": 86}, "permittivity_at_633_nm": {"ε1": -48, "ε2": 30}, "interband_ε2": {"0.5 eV": 206, "0.75 eV": 160, "1 eV": 105, "1.25 eV": 81, "1.5 eV": 57, "2 eV": 27, "3 eV": 8.7, "5 eV": 1.6}, "plasmonic_quality_−ε1/ε2_at_633_nm": 1.6, "colour_CIELAB": {"L*": 95, "a*": 0, "b*": 0, "C*": 0}, "sunlight_absorbed_by_an_opaque_piece_percent": 14, "daylight_through_a_10_nm_film_percent": 9, "width_of_hyperbolic_range_eV": 0.0, "absorption_of_a_small_sphere_in_water_um2_per_um3": {"400 to 700 nm": 3.9, "700 to 1350 nm": 1.2}, "mean_interband_ε2_from_800_to_2500_nm": 117}, "ground_state": {"method": "r²SCAN", "program": "dft", "energy_above_hull_meV_per_atom": 98, "magnetic_order": "none"}, "notes_on_the_results": {"notes": ["The free electrons' plasma energy is 7.14 eV (7.0 across c and 7.4 along c). With the transitions between bands, the lowest plasmon lies at 13.35 eV, where the mean ε₁ rises through zero and ε₂, with the free electrons' part, is 0.35.", "The mean ε₂ of the transitions between bands is already over 1 at 0.3 eV, the lowest energy that is looked at, so no onset is given. A clear window, in which it stays under 1 just above the plasmon, is looked for only where the plasmon lies under 5 eV.", "At 633 nm, depending on the polarisation, it reflects 85% across c and 89% along c, a contrast of 4 points.", "The absorption of a small sphere of it in water has no strong, clear peak between 0.5 and 5 eV, but rises to 41 μm² per μm³ by 5 eV. The sphere's plasmon needs ε₁ near −3.5 and a small ε₂."]}, "run_times": {"this_property": ["r²SCAN single point with independent-particle optics (13 atoms, 405 k-points, 148 bands, k·p interpolation between the k-points): 3.6 min on 4 vCPUs (Intel Xeon)."]}}